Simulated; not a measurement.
{"formula": "FeCoAlGe", "space_group": "F-43m", "property": "Bader charges", "method": {"name": "r²SCAN, with Bader's analysis of the density", "program": "our DFT code", "known_error": "In our tests on over 100 crystals, our DFT code's and VASP's mean charges of an element differed by 0.01 e in the median, and by about 0.3 e at most, in perchlorates, where our DFT code's match a calculation with all the electrons."}, "notes": ["A Bader charge is not an oxidation state: in a salt it's usually smaller, and in an alloy it also counts how the atoms share the space.", "Our own script averages the atoms' charges, and gives any maximum of the density on a bond between two like atoms of a non-metal or metalloid to those atoms.", "Electrons between the atoms, as in an electride, count as an atom's unless the density has a maximum there.", "The remaining notes are on the crystal's structure and ground state.", "r²SCAN puts the magnetic metals Cr, Fe and Co too low in energy beside many of their compounds, so one that has been made can seem unstable, most of all where that element is among its competing phases.", "r²SCAN can give a metal moments that are too large, or that the real one lacks, and can choose the wrong order."], "caution": "The crystal's structure or ground state is in some doubt; see the notes after the results.", "values": {"mean_charges_e": {"Fe": -0.83, "Co": -1.01, "Al": 2.06, "Ge": -0.23}, "mean_basin_volumes_Å3": {"Fe": 13.7, "Co": 13.9, "Al": 4.8, "Ge": 13.7}}, "structure": {"cell": {"a": 5.692}, "sites": [["Fe", "4a", 0, 0, 0], ["Co", "4b", 0.5, 0.5, 0.5], ["Al", "4c", 0.25, 0.25, 0.25], ["Ge", "4d", 0.75, 0.75, 0.75]], "relaxed_in": "r²SCAN", "starting_structure": "a calculated one from the Alexandria database"}, "ground_state": {"method": "r²SCAN", "program": "our DFT code", "energy_above_hull_meV_per_atom": 160, "magnetic_order": "antiferromagnetic"}, "notes_on_the_results": {"notes": ["The remaining notes are on the crystal's structure and ground state.", "In its magnetic order, a distortion strains the crystal by up to 1.8%, which is averaged out in the structure that is given."]}, "run_times": {"this_property": ["Our DFT code, r²SCAN single point with Bader charges (8 atoms, 972 k-points, spin-polarised): 3.5 min on 4 vCPUs (Intel Xeon)."]}}